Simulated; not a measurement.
{"formula": "TeSe2", "space_group": "R-3m", "property": "electric field gradients and quadrupole couplings", "method": {"name": "r²SCAN+rVV10", "program": "dft", "known_error": "In our tests on 74 crystals, 83 quadrupole couplings of various elements lay typically 10% from the measured ones, and within 25% four times in five, though small ones can be far off."}, "notes": ["The gradients are for atoms at rest. Vzz is the tensor's principal value of largest size.", "Spin–orbit coupling is left out, which can move the gradients at and beside Te. In our tests it moved some heavy elements' by next to nothing, and Bi's in Bi₂Se₃ by over half.", "The remaining notes are on the crystal's structure and ground state.", "The ground state's two gaps alone don't show whether spin–orbit coupling has inverted the bands.", "With spin–orbit coupling a gap in r²SCAN+rVV10 is usually too narrow, unless the bands are inverted, so it needn't be nearer the real one than the gap without."], "caution": "The crystal's structure or ground state is in some doubt; see the notes after the results.", "structure": {"cell": {"a": 3.937, "c": 18.792}, "sites": [["Te", "3a", 0, 0, 0], ["Se", "6c", 0, 0, 0.2448]], "relaxed_in": "r²SCAN+rVV10", "starting_structure": "a calculated one from the Open Quantum Materials Database"}, "values": {"sites": {"Te": {"Vzz_1e21_V_per_m2": 1.8, "asymmetry": 0.0}, "Se": {"Vzz_1e21_V_per_m2": 2.04, "asymmetry": 0.0, "Vzz_axis": "along c"}}}, "ground_state": {"method": "r²SCAN+rVV10", "program": "dft", "energy_above_hull_meV_per_atom": 19, "magnetic_order": "none"}, "notes_on_the_results": {"notes": ["By Löwdin's projections, Se's p orbital along the axis of Vzz holds 1.47 electrons, and the two across it 1.46 each on average. These counts move charge from anions to cations, so they compare only between sites with like neighbours, and to about 0.03 electron. In our tests an imbalance of under 0.2 electron followed the gradient poorly.", "The remaining notes are on the crystal's structure and ground state.", "The crystal's relaxation began in space group C2/m with 3 atoms in the primitive cell, and ended within 0.03 Å of the higher symmetry of space group R-3m.", "The crystal lies 19 meV per atom above another structure of this formula, one from the Materials Project in space group C2, whose strongest bonds, judged by their lengths, form chains.", "In r²SCAN+rVV10, a gap as narrow as this crystal's is often half the real one, or less."]}, "run_times": {"this_property": ["r²SCAN+rVV10 single point with electric field gradients (3 atoms, 500 k-points): 7 s on 4 vCPUs (AMD EPYC).", "r²SCAN+rVV10 single point (3 atoms, 500 k-points): 7 s on 4 vCPUs (AMD EPYC).", "Together these used 56 vCPU-seconds."]}}